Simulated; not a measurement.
{"formula": "Ge4SeS3", "space_group": "Pm", "property": "Raman spectrum", "method": {"name": "harmonic modes at Γ, from force constants by displacements in r²SCAN+rVV10, and Born charges and Raman tensors by perturbation theory in r²SCAN, with Placzek's formula for a powder's areas at 532 nm and 300 K, off resonance", "program": "The DFT code, with our own scripts for the modes, their symmetries and their areas", "known_error": "In our tests on 40 insulators, half of 110 measured Raman lines were met within 1.4%, and nine in ten within 7%; none of those crystals had an imaginary mode at Γ."}, "notes": ["Strongest means of largest area. Widths aren't calculated, and a narrow line may stand taller.", "A mode whose frequency is imaginary or zero has no Raman strength.", "Only a few kinds of bond are examined in naming a mode's motion, so it may also stretch others.", "Polar modes are given at their transverse frequencies, with only the Raman area that is scattered within about 15 cm⁻¹ of those. Their longitudinal and oblique waves scatter at other frequencies, and are left out of the lines, the total and the shares.", "A negative frequency is an imaginary one."], "caution": "Some of these results are doubtful; see the notes after them.", "values": {"lines_allowed_by_symmetry": 21, "strongest_line_cm-1": null, "strongest_line_percent_of_area": null, "strongest_line_efficiency_1e-9_per_cm_per_sr": null, "total_efficiency_1e-9_per_cm_per_sr": null, "lines": [{"frequency_cm-1": -26, "symmetry": "A″", "area_percent_of_strongest": null, "kinetic_energy_and_motion": "Ge 61%, S 24%"}, {"frequency_cm-1": 50, "symmetry": "A′", "area_percent_of_strongest": null, "kinetic_energy_and_motion": "Ge 67%, S 20%"}, {"frequency_cm-1": 51, "symmetry": "A′", "area_percent_of_strongest": null, "kinetic_energy_and_motion": "Ge 68%, S 18%"}, {"frequency_cm-1": 81, "symmetry": "A′", "area_percent_of_strongest": null, "kinetic_energy_and_motion": "Ge 76%"}, {"frequency_cm-1": 91, "symmetry": "A′", "area_percent_of_strongest": null, "kinetic_energy_and_motion": "Ge 85%"}, {"frequency_cm-1": 106, "symmetry": "A″", "area_percent_of_strongest": null, "kinetic_energy_and_motion": "Ge 85%"}, {"frequency_cm-1": 110, "symmetry": "A″", "area_percent_of_strongest": null, "kinetic_energy_and_motion": "Ge 97%"}, {"frequency_cm-1": 161, "symmetry": "A′", "area_percent_of_strongest": null, "kinetic_energy_and_motion": "Ge 59%, Se 27%"}, {"frequency_cm-1": 162, "symmetry": "A″", "area_percent_of_strongest": null, "kinetic_energy_and_motion": "Ge 50%, Se 50%; stretches Ge–Se"}, {"frequency_cm-1": 180, "symmetry": "A′", "area_percent_of_strongest": null, "kinetic_energy_and_motion": "Ge 74%, S 23%"}, {"frequency_cm-1": 189, "symmetry": "A″", "area_percent_of_strongest": null, "kinetic_energy_and_motion": "S 68%, Ge 32%; stretches Ge–S"}, {"frequency_cm-1": 195, "symmetry": "A′", "area_percent_of_strongest": null, "kinetic_energy_and_motion": "Se 54%, Ge 44%; stretches Ge–Se"}, {"frequency_cm-1": 203, "symmetry": "A″", "area_percent_of_strongest": null, "kinetic_energy_and_motion": "S 86%; stretches Ge–S"}, {"frequency_cm-1": 230, "symmetry": "A″", "area_percent_of_strongest": null, "kinetic_energy_and_motion": "S 98%; stretches Ge–S"}, {"frequency_cm-1": 239, "symmetry": "A′", "area_percent_of_strongest": null, "kinetic_energy_and_motion": "Ge 57%, Se 38%; stretches Ge–Se"}, {"frequency_cm-1": 269, "symmetry": "A′", "area_percent_of_strongest": null, "kinetic_energy_and_motion": "S 70%, Ge 29%; stretches Ge–S"}, {"frequency_cm-1": 280, "symmetry": "A′", "area_percent_of_strongest": null, "kinetic_energy_and_motion": "S 76%, Ge 24%; stretches Ge–S"}, {"frequency_cm-1": 292, "symmetry": "A′", "area_percent_of_strongest": null, "kinetic_energy_and_motion": "S 82%, Ge 18%; stretches Ge–S"}, {"frequency_cm-1": 298, "symmetry": "A′", "area_percent_of_strongest": null, "kinetic_energy_and_motion": "S 70%, Ge 29%; stretches Ge–S"}, {"frequency_cm-1": 311, "symmetry": "A′", "area_percent_of_strongest": null, "kinetic_energy_and_motion": "S 74%, Ge 26%; stretches Ge–S"}, {"frequency_cm-1": 322, "symmetry": "A′", "area_percent_of_strongest": null, "kinetic_energy_and_motion": "S 80%, Ge 19%; stretches Ge–S"}], "optical_modes_by_where_symmetry_allows_them": {"Raman and infrared": "14A′ + 7A″"}, "mean_electronic_permittivity": 12.35}, "structure": {"cell": {"a": 4.626, "b": 3.655, "c": 10.96, "beta": 90.07}, "sites": [["Ge", "1a", 0, 0, 0], ["Ge", "1a", 0.4955, 0, 0.3824], ["Ge", "1b", -0.0785, 0.5, 0.4843], ["Ge", "1b", 0.4126, 0.5, 0.8984], ["Se", "1a", 0.7201, 0, 0.8028], ["S", "1a", 0.2169, 0, 0.5641], ["S", "1b", 0.1998, 0.5, 0.3031], ["S", "1b", 0.6994, 0.5, 0.0768]], "relaxed_in": "r²SCAN+rVV10", "starting_structure": "a calculated one from the Open Quantum Materials Database"}, "ground_state": {"method": "r²SCAN+rVV10", "program": "dft", "energy_above_hull_meV_per_atom": 74, "magnetic_order": "none"}, "notes_on_the_results": {"notes": ["Its lines under 50 cm⁻¹ aren't counted among the strongest, in the shares or in the efficiencies. They lie close to the laser's own line, and their areas go nearly as the inverse square of an unsure frequency. As calculated, and in percent of the strongest line above 50 cm⁻¹, the area is under 1 at 50 cm⁻¹.", "By the unsettled areas, the line of largest area above 50 cm⁻¹, at 81 cm⁻¹ and of symmetry A′, has an efficiency of 122030 × 10⁻⁹ per cm and steradian, and 36% of the area of all the transverse lines above 50 cm⁻¹. Together, they have 339659 × 10⁻⁹ per cm and steradian.", "No strongest line or area counts as a value, since the structure is unstable as calculated.", "In the vibration at 81 cm⁻¹, with the largest move of an atom taken as 0.1 Å, the first-order changes of length include −0.01 to +0.03 Å for Ge–S (2.36 to 2.45 Å long, and changing most at 2.36) and −0.01 to +0.02 Å for Ge–Se (2.52 to 2.54 Å long, and changing most at 2.52).", "For the three strongest lines above 50 cm⁻¹ by the unsettled areas, the sites with at least 15% of the kinetic energy are: Ge1 (31%) and Ge4 (29%) in the A′ line at 81 cm⁻¹; Ge1 (63%) and Ge4 (21%) in the A″ line at 106 cm⁻¹; S2 (50%) and S1 (47%) in the A″ line at 230 cm⁻¹. An element's sites are numbered in the structure's order.", "With a least direct gap of only 0.85 eV in r²SCAN+rVV10, the Raman strengths are rough, and in our test a gap of 1.2 eV gave ZnO the wrong strongest line. They grow fast as a gap narrows, so any error in the gap shows in them, and a laser of 2.33 eV that is near the real gap, or above it, gives other strengths, by resonance.", "An imaginary frequency means that in r²SCAN+rVV10 the crystal would distort along that vibration. Moving the atoms along the vibration at 26i cm⁻¹ would lower the space group to P1.", "Its harmonic spectrum, by frozen waves, has a mode of 26i cm⁻¹ at Γ, so the crystal may distort at 0 K, and all of this is for the undistorted structure.", "The remaining notes are on the crystal's structure and ground state.", "The crystal's relaxation moved far from the starting structure.", "At its size, the gap in r²SCAN+rVV10 is typically 20 to 40% too narrow, by our tests, and can be under half the real one."]}, "run_times": {"this_property": ["r²SCAN+rVV10 finite-difference Γ-point phonons with their ground state, 2 runs (8 atoms): 2.0 min (120 k-points) and 13 min (480 k-points) on 16 vCPUs.", "r²SCAN DFPT permittivity and Born charges with their ground state (8 atoms, 120 k-points, 280-point k-mesh for the density and further k-points of its own for the field's response): 1.9 min on 16 vCPUs (AMD EPYC).", "r²SCAN DFPT Raman tensors and χ⁽²⁾ with their ground state (8 atoms, 105 k-points, 560-point k-mesh for the density and further k-points of its own for the field's response): 15 min on 16 vCPUs (AMD EPYC).", "Together these used 8.5 vCPU-hours."]}}